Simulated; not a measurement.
{"formula": "Ga4SnS7", "space_group": "Pc", "property": "relaxed structure and ground state", "method": {"name": "PBE+D3", "program": "dft", "in_general": "The crystal is relaxed with density functional theory in a plane-wave PAW code, using PBE+D3, with spin. That is PBE, a GGA functional, with the D3(BJ) correction for dispersion forces. DFT starts from a learned potential's guess (PET-MAD or PET-OMat) where that lies near the starting structure, and from the starting structure too where the guess goes far. A few collinear magnetic orders are tried wherever a moment survives, and the relaxation keeps the starting symmetry unless such an order lowers it. All this is at 0 K, for perfectly ordered crystals, without zero-point energy, spin–orbit coupling or a Hubbard U."}, "caution": "Some of these results are doubtful; see the notes after them.", "values": {"volume_Å3_per_atom": 22.99, "density_g_per_cm3": 3.74, "formation_energy_eV_per_atom": -0.684, "band_gap_eV": 2.41, "least_direct_gap_eV": 2.56, "magnetic_order": "none"}, "structure": {"cell": {"a": 7.28, "b": 6.35, "c": 12.426, "beta": 106.18}, "sites": [["Ga", "2a", 0, 0.0637, 0], ["Ga", "2a", 0.2533, 0.4232, 0.5097], ["Ga", "2a", 0.3728, 0.247, 0.2427], ["Ga", "2a", 0.5077, 0.0757, 0.0008], ["Sn", "2a", 0.8466, 0.3924, 0.2005], ["S", "2a", 0.089, 0.07, 0.1938], ["S", "2a", 0.2165, 0.2443, 0.9257], ["S", "2a", 0.3774, 0.4125, 0.6955], ["S", "2a", 0.4854, 0.266, 0.4381], ["S", "2a", 0.61, 0.0618, 0.194], ["S", "2a", 0.7316, 0.2661, 0.9492], ["S", "2a", 0.9597, 0.2765, 0.4421]], "relaxed_in": "PBE+D3", "starting_structure": "a measured one from the Crystallography Open Database", "before_relaxation": {"space_group": "Pc", "cell": {"a": 7.269, "b": 6.361, "c": 12.408, "beta": 106.56}, "sites": [["Ga", "2a", 0, 0.0627, 0], ["Ga", "2a", 0.2514, 0.4225, 0.5097], ["Ga", "2a", 0.3738, 0.2488, 0.2437], ["Ga", "2a", 0.5075, 0.0757, 0.0021], ["Sn", "2a", 0.8498, 0.3801, 0.1976], ["S", "2a", 0.0915, 0.0692, 0.1931], ["S", "2a", 0.2169, 0.2449, 0.9285], ["S", "2a", 0.368, 0.4135, 0.6951], ["S", "2a", 0.4828, 0.2634, 0.4391], ["S", "2a", 0.6094, 0.0647, 0.1948], ["S", "2a", 0.7327, 0.2652, 0.9536], ["S", "2a", 0.9613, 0.2716, 0.4375]]}}, "measured": ["Measured at an unlisted temperature: a = 7.269 Å, b = 6.361 Å, c = 12.408 Å and β = 106.56° (Luo et al., Chemistry of Materials, 2014; COD 4001920). The relaxed volume is 0.3% larger. In the measured cell, the relaxed fractional coordinates put every atom within 0.10 Å of its measured place."], "notes_on_the_results": {"notes": ["Relaxed Ga₄SnS₇: space group Pc, 24 atoms in the primitive cell, 22.99 Å³ per atom, 3.74 g/cm³", "Neighbours: Ga1, Ga2, Ga3 and Ga4 have 4 S at 2.23 to 2.34 Å [GaS₄ tetrahedron, angles 101 to 119°]. Sn has 4 S at 2.70 to 3.10 Å [SnS₄, all to one side, with angles of 77, 80, 81 and 151°; 1 more S at 3.62 Å]. S1, S5 and S7 have 2 Ga at 2.27 to 2.31 Å (102 to 105° apart) and 1 Sn at 2.70 to 2.98 Å. S2 and S4 have 3 Ga at 2.30 to 2.34 Å. S3 has 2 Ga at 2.23 and 2.24 Å (102° apart). S6 has 2 Ga at 2.26 and 2.28 Å (105° apart) and 1 Sn at 3.10 Å. The shortest Ga–Ga distance is 3.48 Å and Ga–Sn 3.59 Å.", "Formation energy: −0.684 eV per atom, from α-Ga (space group Cmce), white Sn (space group I4_1/amd; PBE+D3 puts this form 49 meV per atom lower than grey Sn) and orthorhombic S₈ (space group Fddd).", "Magnetism: no moments survive from a start with parallel spins.", "Band gap (PBE+D3): 2.41 eV, indirect, from the zone-boundary point k = (0.5, 0, 0) to Γ. The least direct gap is 2.56 eV, at Γ. Here k is in the reciprocal axes of the conventional cell."], "on_the_method": {"caveats": ["D3's coefficients change steeply with this crystal's size, which may have given it a false cell, energy, modulus or magnetic order."]}}, "run_times": {"this_calculation": ["The learned potential PET-MAD, first guess at the structure, which DFT may not use (24 atoms): 11 s on 4 vCPUs (AMD EPYC).", "PBE+D3 single point (24 atoms, 24 k-points, spin-polarised): 30 s on 4 vCPUs (AMD EPYC).", "PBE+D3 single point (24 atoms, 72 k-points): 10 s on 16 vCPUs (AMD EPYC).", "PBE+D3 relaxation (24 atoms, 24 k-points, 11 steps): 20 s on 16 vCPUs (AMD EPYC).", "PBE+D3 single point with band energies, 2 runs (24 atoms, 24 k-points): 23 s (bands at 32 k-points) and 35 s (bands at 70 k-points) on 16 vCPUs (AMD EPYC).", "s-dftd3, D3 dispersion energies at several volumes (24 atoms): 1 s on 4 vCPUs (AMD EPYC).", "Together these used 26 vCPU-minutes."]}}